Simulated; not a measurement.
{"formula": "BN", "space_group": "F-43m", "property": "a dopant's or impurity's charge states, levels and formation energy", "of": {"defect": "interstitial Cl"}, "series": ["Guests between the atoms in BN (F-43m)", "Cl between the atoms in different crystals"], "results": {"r²SCAN": {"method": {"name": "r²SCAN supercell at one k-point, searched from several starting structures in PBEsol, with more supplied afterwards, corrected for its size, and set against HSE06's band edges, with the energies of the states that are stable or nearly so from a larger supercell of 280 atoms", "program": "VASP 6.6.1 for the supercells and the alignment of the band edges, and our DFT code for the host's permittivities, gap in HSE06 and competing phases, with our own scripts for the search, the relaxations and the size correction", "known_error": "As it's run here, against 10 measured levels of interstitials (all in Si or Ge), this method was 0.08 eV off on average, or 7% of the gap (18% at worst), where guessing mid-gap is 27% off. Any that it didn't find in the gap (2) count as at its edge. That passed our mark. The tests of the method as it's run here weren't blind: the calculation, and our rules for which values count, were refined after results on those cases had been seen, though nothing was fitted to them. Formation energies were checked only for 8 interstitial 3d metals in Si, and were 0.43 eV (16%) from measured ones on average, and mostly too low.", "formation_energies": "They are VASP's, all lowered by 0.19 eV, which is our DFT code's difference from it on single points at a charge of +1, each with its own elements. That is because VASP's PAW files here are lighter."}, "values": {"host_band_gap_in_HSE06_eV": 5.79, "stable_charges": [2, 1, -1], "transition_levels": [{"charges": "+2/+1", "above_valence_band_eV": 1.79, "below_conduction_band_eV": 4.0}, {"charges": "+1/-1", "above_valence_band_eV": 5.21, "below_conduction_band_eV": 0.58}], "formation_energy_with_fermi_level_at_valence_band_top_eV": {"+3": 12.71, "+2": 12.44, "+1": 14.22, "0": 19.55, "-1": 24.65}, "formation_energy_with_fermi_level_in_mid_gap_eV": 17.12, "growth_for_these_energies": {"favours_the_defect": "most", "chemical_potentials_from_elements_at_0_K_eV": {"Cl": -1.2}, "in_equilibrium_with": ["Cl₂ gas at 1000 K and 1 bar"]}, "unpaired_electrons": {"+2": 1, "+1": 0, "-1": 0}, "capture_of_a_carrier": {"charge_before": -1, "captures": "hole", "zero_phonon_line_eV": 5.1, "relaxation_energy_eV": 2.55, "mean_phonon_energy_meV": null, "huang_rhys_factor": null, "classical_barrier_to_nonradiative_capture_eV": null, "emission_peak_if_radiative_eV": 2.54, "emission_width_at_300_K_eV": null}}, "bader_charges": {"method": "Bader's partition of r²SCAN's density in our DFT code, on VASP's structures and spins, in units of e. They are usually much smaller than formal charges.", "by_the_cell's_charge": {"+2": {"guest": -0.81, "nearest_neighbours": [{"element": "B", "count": 4, "mean_charge": 2.27, "in_the_perfect_crystal": 2.26}]}, "+1": {"guest": -0.83, "nearest_neighbours": [{"element": "B", "count": 4, "mean_charge": 2.26, "in_the_perfect_crystal": 2.26}]}, "−1": {"guest": -0.13, "nearest_neighbours": [{"element": "B", "count": 1, "mean_charge": 1.32, "in_the_perfect_crystal": 2.26}, {"element": "N", "count": 2, "mean_charge": -1.93, "in_the_perfect_crystal": -2.26}]}}}, "second_code": {"method": "Our DFT code repeated the stable states in r²SCAN as single points on VASP's structures and spins, with its own PAW files and its own energies of the elements. It then searched each for a lower electronic state, with the spin free and the atoms held. The structures, the band edges, any change in a larger supercell and any hydrogen-like estimate are taken from the first calculation, so those aren't checked.", "levels_above_valence_band": {"(+2/+1)": {"VASP_eV": 1.79, "dft_eV": 1.78, "difference_as_percent_of_the_gap": 0.0}, "(+1/−1)": {"VASP_eV": 5.21, "dft_eV": 5.26, "difference_as_percent_of_the_gap": 0.8}}, "formation_energy_from_the_elements_in_mid_gap": {"VASP_eV": 16.1, "dft_eV": 15.92, "difference_as_percent": -1.2}, "search_by_charge": {"+2": "It found no state more than 0.05 eV lower.", "+1": "It found no state more than 0.05 eV lower.", "−1": "It found no state more than 0.05 eV lower."}}, "g0w0": {"method": "Our DFT code ran G₀W₀ from r²SCAN, without spin–orbit coupling, on the host's own cell, with a k-mesh of 6×6×6, and on the defect's closed shells, with the supercell's 128 sites and one k-point. A closed shell's quasiparticle gives the level with the atoms held, and our own code corrects that for the cell's size, taking its charge as a point. VASP's energy of the relaxation that follows is added where an electron leaves, and subtracted where one arrives. A level that takes several electrons at once is the mean of its steps. These levels weren't converged in the cell's size or checked against measurements, and a d or f level can depend strongly on the functional from which G₀W₀ starts.", "host's_gap_eV": 6.64, "levels": {"(+2/+1)": {"r²SCAN's_level_as_percent_of_HSE06's_gap": 31, "G₀W₀'s_level_above_its_valence_band_eV": 2.0, "as_percent_of_its_gap": 30, "steps": [{"from_charge": 1, "to_charge": 2, "G₀W₀'s_level_with_the_atoms_held_eV": 1.57, "r²SCAN's_relaxation_energy_eV": 0.51, "change_in_a_larger_supercell_eV": -0.07}]}, "(+1/−1)": {"r²SCAN's_level_as_percent_of_HSE06's_gap": 90, "G₀W₀'s_level_above_its_valence_band_eV": 5.57, "as_percent_of_its_gap": 84, "steps": [{"from_charge": 1, "to_charge": 0, "G₀W₀'s_level_with_the_atoms_held_eV": 6.37, "r²SCAN's_relaxation_energy_eV": 0.56, "change_in_a_larger_supercell_eV": 0.03}, {"from_charge": -1, "to_charge": 0, "G₀W₀'s_level_with_the_atoms_held_eV": 2.93, "r²SCAN's_relaxation_energy_eV": 2.55, "change_in_a_larger_supercell_eV": -0.18}]}}}}, "HSE06": {"method": {"name": "HSE06 supercell at one k-point, with the atoms relaxed from where r²SCAN left them after a search in PBEsol, and from the structures that were supplied afterwards, and corrected for its size, with r²SCAN's changes of energy in a larger supercell of 280 atoms", "program": "Our DFT code, after the semilocal runs in VASP 6.6.1, with our own scripts for the search, the relaxations and the size correction", "known_error": "As it's run here, against 9 measured levels of interstitials (all in Si or Ge), this method was 0.13 eV off on average, or 12% of the gap (28% at worst), where guessing mid-gap is 26% off. Any that it didn't find in the gap (2) count as at its edge. That missed our pass mark, since it lacked over a fifth of the levels. It gave no value for 1 more. The tests of the method as it's run here weren't blind: the calculation, and our rules for which values count, were refined after results on those cases had been seen, though nothing was fitted to them."}, "values": {"host_band_gap_eV": 5.79, "stable_charges": [2, 1, -1], "transition_levels": [{"charges": "+2/+1", "above_valence_band_eV": 1.57, "below_conduction_band_eV": 4.22}, {"charges": "+1/-1", "above_valence_band_eV": 5.14, "below_conduction_band_eV": 0.65}]}}, "DD-RSH-CAM": {"method": {"name": "DD-RSH-CAM supercell at one k-point, with the atoms relaxed from where r²SCAN left them after a search in PBEsol, and from the structures that were supplied afterwards, and corrected for its size, with r²SCAN's changes of energy in a larger supercell of 280 atoms", "program": "Our DFT code, after the semilocal runs in VASP 6.6.1, with our own scripts for the search, the relaxations and the size correction", "known_error": "As it's run here, against 9 measured levels of interstitials (all in Si or Ge), this method was 0.23 eV off on average, or 20% of the gap (54% at worst), and mostly too high, where guessing mid-gap is 26% off. Any that it didn't find in the gap (2) count as at its edge. That missed our pass mark, since it lacked over a fifth of the levels. It gave no value for 1 more. The tests of the method as it's run here weren't blind: the calculation, and our rules for which values count, were refined after results on those cases had been seen, though nothing was fitted to them."}, "values": {"host_band_gap_eV": 6.54, "stable_charges": [3, 2, 1, -1], "further_charges_may_be_stable": true, "transition_levels": [{"charges": "+3/+2", "above_valence_band_eV": 0.42, "below_conduction_band_eV": 6.12}, {"charges": "+2/+1", "above_valence_band_eV": 2.11, "below_conduction_band_eV": 4.43}, {"charges": "+1/-1", "above_valence_band_eV": 5.72, "below_conduction_band_eV": 0.83}]}}}, "agreement": "The functionals r²SCAN, HSE06 and DD-RSH-CAM agree that this defect can turn positive (a donor level) or negative (an acceptor level), but not on its charges: in r²SCAN and HSE06 it is stable at a charge of +2, +1 and −1; in DD-RSH-CAM at +3, +2, +1 and −1. A level counts here however deep it is, and needn't dope the crystal. Further charges may be stable in DD-RSH-CAM. Of the levels that can be compared, (+2/+1) differs most: r²SCAN, HSE06 and DD-RSH-CAM put it 31%, 27% and 32% of the way up their gaps, and differ by 5% of the gap. These results aren't independent: they share the structures that were supplied, the hybrids otherwise start from r²SCAN's structures and spins, or from each other's, and try no other charge, and r²SCAN takes HSE06's band edges.", "formation_energy_from_the_elements_in_mid_gap": {"about": "The guest comes from its element at 0 K, and any atom that it replaces returns to its own, so no compound limits their chemical potentials. The Fermi level is in the middle of HSE06's gap, and each method has its own lowest charge there. The elements have r²SCAN's structures and magnetic orders in each method, but for weak moments and moves worth under 0.05 eV, and any change that r²SCAN found in a larger supercell is added in each. Unless it's noted otherwise, the r²SCAN and rev-vdW-DF2 values are VASP's, shifted by our DFT code's difference from it on single points in r²SCAN. The HSE06 value comes from the same code and supercells as its levels, with no dispersion forces. The rev-vdW-DF2 value comes from single points in VASP on r²SCAN's structures and spins, at each charge within 0.5 eV of the lowest in r²SCAN. HSE06's and rev-vdW-DF2's formation energies haven't been checked against measurements.", "r²SCAN": {"program": "VASP, shifted towards our DFT code", "charge": 1, "energy_eV": 15.92}, "HSE06": {"program": "our DFT code", "charge": 1, "energy_eV": 15.77, "by_charge_with_fermi_level_at_valence_band_top_eV": {"+2": 11.3, "+1": 12.87, "−1": 23.15}}, "rev-vdW-DF2": {"program": "VASP, shifted towards our DFT code", "charge": 1, "energy_eV": 15.54}, "agreement": {"on_the_sign": "they agree", "spread_eV": 0.38, "spread_as_percent_of_the_mean_size": 2}}, "explaining_quantities": {"about": "These are for the first supercell, and the charges that came out stable, except those whose energy is only an estimate. Each functional relaxes from the last one's structure, and stops once it's predicted to gain under 8 meV more (16 in r²SCAN, after its first step), so distances may be a few hundredths of an Å off its own minimum, or still the last one's. One k-point can split bonds that should be equal, by as much as 6% for a soft centre in a narrow gap, and so a splitting of that size doesn't show a real distortion. A guest's move off its site may be false too. Orbitals are Kohn–Sham ones at the supercell's one k-point, which misses the band edges, and count from that functional's own valence-band top with no correction for the cell's charge, so they aren't transition levels. The nearest atoms needn't all be bonded.", "host_band_edges_on_r²SCAN's_structure_with_the_mean_potentials_aligned": {"r²SCAN": {"valence_band_top_eV": 0.0, "conduction_band_bottom_eV": 4.98}, "HSE06": {"valence_band_top_eV": -0.7, "conduction_band_bottom_eV": 5.09}}, "host_static_permittivity_in_r²SCAN_principal_values": [6.9, 6.9, 6.9], "r²SCAN": {"moments_and_shares": "within VASP's atomic spheres", "by_charge": {"+2": {"nearest_atoms_Å": {"B": [1.87, 1.87, 1.88, 1.93], "N": [2.31]}, "largest_move_of_a_host_atom_Å": 2.42, "the_cell's_moment_μB": 1, "moment_on_the_guest_μB": 0.0, "highest_filled_orbital": {"eV": 0.7, "percent_on_the_guest": 2}, "lowest_empty_orbital": {"eV": 1.99, "percent_on_the_guest": 0}}, "+1": {"nearest_atoms_Å": {"B": [1.86, 1.86, 1.88, 1.94], "N": [2.3]}, "largest_move_of_a_host_atom_Å": 2.43, "the_cell's_moment_μB": 0, "highest_filled_orbital": {"eV": 2.1, "percent_on_the_guest": 0}, "lowest_empty_orbital": {"eV": 5.25, "percent_on_the_guest": 7}}, "-1": {"nearest_atoms_Å": {"B": [1.61, 2.17], "N": [1.67, 1.71]}, "largest_move_of_a_host_atom_Å": 0.82, "the_cell's_moment_μB": 0, "highest_filled_orbital": {"eV": 2.21, "percent_on_the_guest": 11}, "lowest_empty_orbital": {"eV": 5.86, "percent_on_the_guest": 0}}}}, "HSE06": {"moments_and_shares": "Hirshfeld's and Voronoi's, in our DFT code", "by_charge": {"+2": {"nearest_atoms_Å": {"B": [1.87, 1.87, 1.88, 1.93], "N": [2.32]}, "largest_move_of_a_host_atom_Å": 2.42, "the_cell's_moment_μB": 1, "moment_on_the_guest_μB": 0.0, "highest_filled_orbital": {"eV": 0.6, "percent_on_the_guest": 4}, "lowest_empty_orbital": {"eV": 2.88, "percent_on_the_guest": 0}}, "+1": {"nearest_atoms_Å": {"B": [1.87, 1.87, 1.88, 1.94], "N": [2.3]}, "largest_move_of_a_host_atom_Å": 2.43, "the_cell's_moment_μB": 0, "highest_filled_orbital": {"eV": 1.99, "percent_on_the_guest": 0}, "lowest_empty_orbital": {"eV": 6.06, "percent_on_the_guest": 6}}, "-1": {"nearest_atoms_Å": {"B": [1.62, 2.16], "N": [1.67, 1.71]}, "largest_move_of_a_host_atom_Å": 0.82, "the_cell's_moment_μB": 0, "highest_filled_orbital": {"eV": 2.22, "percent_on_the_guest": 14}, "lowest_empty_orbital": {"eV": 6.68, "percent_on_the_guest": 1}}}}, "DD-RSH-CAM": {"moments_and_shares": "Hirshfeld's and Voronoi's, in our DFT code", "by_charge": {"+3": {"nearest_atoms_Å": {"B": [1.88, 1.88, 1.9, 1.92]}, "largest_move_of_a_host_atom_Å": 2.57, "the_cell's_moment_μB": 0, "highest_filled_orbital": {"eV": -0.43, "percent_on_the_guest": 0}, "lowest_empty_orbital": {"eV": 2.79, "percent_on_the_guest": 3}}, "+2": {"nearest_atoms_Å": {"B": [1.88, 1.88, 1.88, 1.93], "N": [2.32]}, "largest_move_of_a_host_atom_Å": 2.42, "the_cell's_moment_μB": 1, "moment_on_the_guest_μB": 0.0, "highest_filled_orbital": {"eV": 0.58, "percent_on_the_guest": 4}, "lowest_empty_orbital": {"eV": 4.0, "percent_on_the_guest": 0}}, "+1": {"nearest_atoms_Å": {"B": [1.87, 1.87, 1.88, 1.95], "N": [2.31]}, "largest_move_of_a_host_atom_Å": 2.42, "the_cell's_moment_μB": 0, "highest_filled_orbital": {"eV": 1.95, "percent_on_the_guest": 0}, "lowest_empty_orbital": {"eV": 6.86, "percent_on_the_guest": 5}}, "-1": {"nearest_atoms_Å": {"B": [1.63, 2.16], "N": [1.67, 1.7]}, "largest_move_of_a_host_atom_Å": 0.82, "the_cell's_moment_μB": 0, "highest_filled_orbital": {"eV": 2.26, "percent_on_the_guest": 14}, "lowest_empty_orbital": {"eV": 7.47, "percent_on_the_guest": 1}}}}}, "structure": {"host": {"relaxed_in": "r²SCAN", "relaxed_by": "our DFT code", "cell": {"a": 3.61}, "sites": [["B", "4a", 0, 0, 0], ["N", "4c", 0.25, 0.25, 0.25]], "starting_structure": "a measured one from the Crystallography Open Database"}, "defect_in_r²SCAN": {"supercell_vectors_Å": [[-7.219, 0.0, 7.219], [0.0, 7.219, 7.219], [-7.219, 7.219, 0.0]], "the_16_nearest_atoms_from_the_guest_by_charge_Å": {"+2": [["B", 1.1, -1.14, 1.0], ["B", 1.1, 1.0, -1.14], ["B", -1.02, -1.11, -1.11], ["B", -1.39, 0.95, 0.94], ["N", 0.6, 1.58, 1.57], ["N", 0.03, -1.9, 1.74], ["N", 0.02, 1.75, -1.9], ["N", -1.93, -0.13, 1.75], ["N", -1.92, 1.76, -0.14], ["N", -0.64, 1.79, 1.79], ["N", -1.81, -1.89, -0.09], ["N", -1.81, -0.08, -1.9], ["N", 1.95, -0.16, 1.76], ["N", 1.95, 1.76, -0.16], ["N", 1.83, -1.89, -0.08], ["N", 1.83, -0.07, -1.9]], "+1": [["B", 1.09, -1.15, 0.98], ["B", 1.09, 0.98, -1.15], ["B", -1.02, -1.12, -1.12], ["B", -1.38, 0.96, 0.96], ["N", 0.63, 1.57, 1.56], ["N", 0.02, -1.91, 1.73], ["N", 0.02, 1.73, -1.92], ["N", -0.65, 1.77, 1.77], ["N", -1.94, -0.15, 1.73], ["N", -1.94, 1.73, -0.16], ["N", 1.96, -0.19, 1.74], ["N", 1.96, 1.74, -0.19], ["N", -1.81, -1.91, -0.1], ["N", -1.81, -0.1, -1.91], ["N", 1.83, -1.91, -0.1], ["N", 1.83, -0.09, -1.92]], "-1": [["B", -1.57, 0.27, 0.27], ["N", 0.2, -1.17, -1.17], ["N", 0.32, 1.19, 1.19], ["B", 1.03, -0.06, -1.9], ["B", 1.03, -1.91, -0.06], ["B", 1.05, 1.91, 0.08], ["B", 1.05, 0.08, 1.91], ["N", 1.93, 0.9, -0.93], ["N", 1.93, -0.92, 0.9], ["B", -1.15, 1.43, 1.43], ["N", -1.97, -0.99, 0.95], ["N", -1.97, 0.95, -0.99], ["B", -0.87, 1.77, -1.79], ["B", -0.87, -1.79, 1.77], ["B", -0.85, -1.89, -1.89], ["B", 2.81, -0.01, -0.01]]}}}, "notes": {"on all the methods": ["Charges from +3 to −1 were calculated, in a supercell of 128 atoms whose images lie 10.2 Å apart. There, at one mean-value k-point, away from Γ, VASP relaxed 73 defect structures with PBEsol, and then, with r²SCAN, the best at each charge that the defect held. A relaxation stops, often at its first step in the second functional, once it is predicted to gain under 4 meV more in the first or 8 meV in the second (16 after its first step), and that gain is counted. One that runs out of steps may have up to 50 meV left. The size correction (after Kumagai and Oba) uses a static permittivity of 6.9. Of the structures in PBEsol, 48 began from random places, at charges of +2, +1, 0 and −1. Where PBEsol left other forms near the best there, the lowest few were relaxed in r²SCAN too. That stage, with its finds carried to nearby charges, lowered the first supercell's own state by 0.14 eV at +1, 0.19 eV at 0 and 0.40 eV at −1. After all that, four more structures were supplied, since other runs of ours suggested a lower state or a further stable charge. At +3, +2, +1 and 0 there were four that we had reached by relaxations, at this charge or others, from a structure that a separate search of ours by DFT had found for the same defect in another supercell. Each was relaxed in r²SCAN in the first supercell and, if it was sound there, in the larger one, which decides. That lowered r²SCAN's own state by 4.16 eV at +3, 3.68 eV at +2, 2.30 eV at +1 and 0.47 eV at 0. Each form that we had reached so was also tried in PBEsol at any nearby charge where it seemed promising, and only the best were supplied.", "But for what was supplied, only its likeliest places and some random ones were calculated, so a lower one may have been missed.", "A guest that takes a host atom's site, and leaves that atom between the others, can count as this defect too, but the search often misses such forms. The values aren't compared with those of the two as separate defects, which may cost less.", "At a charge of +1, 0 and −1 the larger supercell changed the energy by far more than is usual, so the two cells may have relaxed to different structures, and the energies and levels there are less sure.", "Only the nearest neighbours are listed, so longer bonds may be left out.", "Every value leaves out spin–orbit coupling, which in r²SCAN hardly changes the host's gap.", "The host was relaxed with its symmetry kept. On a coarser k-mesh that both codes took, VASP's gap with the supercell's PAW files differs from our DFT code's in HSE06 by −0.008 eV (−0.1%), and in DD-RSH-CAM by −0.005 eV (−0.1%).", "DD-RSH-CAM's share of exact exchange comes from the electronic permittivity in r²SCAN, and wasn't made self-consistent. Fitted to the screening in the random-phase approximation on r²SCAN's bands, its inverse range is 1.65 Å⁻¹.", "The search can still miss a lower structure. In 91 settled defects of a random sample, twelve further random starting structures at each charge that they held lowered the least energy at some Fermi level by over 0.1 eV in 11, in r²SCAN's first supercell. The median of those falls was 0.4 eV (17% of the gap), and the largest 1.9 eV. Counting unstable charges too, 27 of 424 states fell by over 0.1 eV. This record's values include no such further random structures.", "At a charge of +1, 0 and −1, the stage with random starts replaced the search's earlier state, for a gain of under 0.5 eV. That earlier state didn't go on to any larger supercell or hybrid, where it could be the lower. ", "To scale any error here, 0.1 eV is 1.7% of this crystal's gap in HSE06. The tests and other runs of ours that the methods' notes cite mostly used earlier builds of the programs."], "on r²SCAN": ["Aligned by the mean electrostatic potential, HSE06's valence-band top lies 0.70 eV below r²SCAN's, and its conduction-band bottom 0.11 eV above r²SCAN's, whose gap is 4.98 eV with the supercell's settings. Unless it is said below, a deep level stays put while those edges move, so its depth changes by that edge's shift.", "With r²SCAN, VASP also relaxed the states that are stable or nearly so in a larger supercell, of 280 atoms whose images lie 13.0 Å apart, and corrected them likewise. That changed their energies by −0.54 eV at +3, −0.47 eV at +2, −0.54 eV at +1, −0.52 eV at 0 and −0.70 eV at −1. The results include those changes, while the structures and the relaxation that follows a capture are the first cell's. Any other charge takes the change of the nearest one that was repeated. Counting from the valence-band top, the first cell alone gave (+2/+1) at 1.86 eV; (+1/−1) at 5.29 eV. A still larger cell might move the formation energy by up to as much again, either way.", "The level (+1/−1) takes more than one electron at once (negative U), and there the charge 0 lies 0.12 eV higher.", "At a charge of −1, it has 1 B at 1.61 Å and 2 N at 1.67 to 1.71 Å, and one B atom has moved 0.8 Å away from it. At a charge of +1, it has 4 B at 1.86 to 1.94 Å, and one N atom has moved 2.4 Å away from it, and two N have formed a bond of 1.31 Å. At a charge of +2, with one unpaired electron and 57% of the atoms' spin on one N, it has 4 B at 1.87 to 1.93 Å, and one N atom has moved 2.4 Å away from it, and two N have formed a bond of 1.28 Å.", "From its element at 0 K, whatever else that would form, it costs 1.20 eV less.", "At a charge of −1 the defect can capture a hole from the valence-band top, which frees 5.10 eV. The atoms then rearrange, by 12.2 amu^½ Å in mass-weighted distance, and give 2.55 eV to phonons, so the emission peaks at 2.54 eV. Of that relaxation, 0.16 eV is the correction for the cell's size, mostly for the ions' polarisation beyond it. The motion and its forces are only those within the cell. An atom moves by 1.5 Å or more, even to the nearest copy of the final structure. Any error in HSE06's gap passes into these energies. So this capture's relaxation may include a step from one well to another, which one pair of parabolas doesn't describe, and no phonon energy, Huang–Rhys factor, barrier or width is given. This capture is at the level (0/−1), 5.10 eV above the valence-band top and 0.69 eV below the conduction-band bottom. That isn't among the levels above, since the state at a charge of 0 misses being stable by 0.12 eV where it comes nearest. In that state, with one unpaired electron and 59% of the atoms' spin on one B, it has 4 B at 1.84 to 2.14 Å, and one N atom has moved 2.4 Å away from it, and two N have formed a bond of 1.31 Å. In our tests of an earlier version of this method in GaN, emission peaks were 0.15 to 0.9 eV too low, or 4 to 26% of its gap.", "Cl₂ is taken as no richer than at 1000 K and 1 bar, and all else is at 0 K.", "The size correction reaches 3.4 eV in the first supercell, so the energy at a charge of +3 and +2 is less sure. HSE06 often makes so wide a gap too narrow, by a few tenths of an eV or, in the widest, by over 2 eV, so levels may lie further from one edge or both than is given, and one just inside the true gap may be missed. The edges' error also passes into the formation energies of charged states, and of those with a shallow or localised carrier.", "The chemical potentials rest on energies at 0 K in r²SCAN, by our DFT code, of the elements, the host and any competing phases, each relaxed within its symmetry and searched for lower magnetic states in small cells. Those phases were picked from lists of known and predicted crystals by earlier calculations and learned potentials' estimates, so one may have been missed. Unmeasured cells that seem to be only the host with a little of the guest weren't counted.", "At a charge of +2 and +1 it has in effect taken one N's site in the first supercell, so the atom without a site is the host's."], "on HSE06": ["Our DFT code then relaxed the perfect cell and nine of the defect's structures in HSE06, on the same lattice. The perfect cell's atoms hardly moved. The valence-band top is the perfect cell's highest level, moved by HSE06's step from its k-point to the true top, and the gap of 5.8 eV is HSE06's by our DFT code.", "At each structure's end our DFT code searched for a lower electronic state, with the net spin free. The atoms were held in that search, so it can miss a state that is lower only once they have moved. At a charge of +3 the state that counts is that search's, with opposed moments and no net spin, and lies 0.46 eV below the state with no net spin from which the search began, which is part of its gain on relaxing.", "Last, this hybrid relaxed the defect straight from each supplied structure. At +3, +2, +1 and 0 that gave the state that counts, whose gain on relaxing is from there.", "With r²SCAN, VASP also relaxed the states that are stable or nearly so in a larger supercell, of 280 atoms whose images lie 13.0 Å apart, and corrected them likewise. That changed their energies by −0.54 eV at +3, −0.47 eV at +2, −0.54 eV at +1, −0.52 eV at 0 and −0.70 eV at −1. HSE06 wasn't run in that cell, and its energies at those charges are given the same changes. Any other charge takes the change of the nearest one that was repeated.", "As the Fermi level rises through the gap, the defect's charge goes from +2 to +1, then −1. (+2/+1) lies 1.57 eV above the valence-band top and 4.22 eV below the conduction-band bottom. (+1/−1) lies 5.14 eV above the valence-band top and 0.65 eV below the conduction-band bottom. It takes more than one electron at once (negative U), and there the charge 0 lies 0.15 eV higher.", "Counting from the valence-band top, the study from r²SCAN's energies, in the same gap, has (+2/+1) at 1.79 eV; (+1/−1) at 5.21 eV.", "At a charge of −1, it has 1 B at 1.62 Å and 2 N at 1.67 to 1.71 Å, and one B atom has moved 0.8 Å away from it. At a charge of +1, it has 4 B at 1.87 to 1.94 Å, and one N atom has moved 2.4 Å away from it, and two N have formed a bond of 1.30 Å. At a charge of +2, with one unpaired electron and 53% of the atoms' spin on one N, it has 4 B at 1.87 to 1.93 Å, and one N atom has moved 2.4 Å away from it, and two N have formed a bond of 1.27 Å.", "The defect's own relaxation in HSE06 gained 0.49 eV at +3, 0.01 eV at +2, 0.01 eV at +1, 0.01 eV at 0 and 0.01 eV at −1.", "The following capture's numbers are only for information, and aren't settled, since one of its two states isn't counted as stable. At a charge of −1 the defect can capture a hole from the valence-band top, which frees 4.99 eV. The atoms then rearrange, by 12.2 amu^½ Å in mass-weighted distance, and give 2.75 eV to phonons, so the emission peaks at 2.23 eV. Of that relaxation, 0.17 eV is the correction for the cell's size, mostly for the ions' polarisation beyond it. The motion and its forces are only those within the cell. An atom moves by 1.5 Å or more, even to the nearest copy of the final structure. Any error in HSE06's gap passes into these energies. So this capture's relaxation may include a step from one well to another, which one pair of parabolas doesn't describe, and no phonon energy, Huang–Rhys factor, barrier or width is given. This capture is at the level (0/−1), 4.99 eV above the valence-band top and 0.80 eV below the conduction-band bottom. That isn't among the levels above, since the state at a charge of 0 misses being stable by 0.15 eV where it comes nearest. In that state, with one unpaired electron, it has 4 B at 1.84 to 2.15 Å, and one N atom has moved 2.4 Å away from it, and two N have formed a bond of 1.30 Å.", "HSE06 often makes so wide a gap too narrow, by a few tenths of an eV or, in the widest, by over 2 eV, so levels may lie further from one edge or both than is given, and one just inside the true gap may be missed.", "The search can miss holes that are trapped on separate anions, and the hybrid was given a further start for them only where its notes say so, on one choice of atoms. So a state with several holes may lie lower than any here, by some tenths of an eV or more, which would move or add levels on the valence band's side.", "At a charge of +2 and +1 it has in effect taken one N's site in the first supercell, so the atom without a site is the host's."], "on DD-RSH-CAM": ["Our DFT code then relaxed the perfect cell and nine of the defect's structures in DD-RSH-CAM, on the same lattice. The perfect cell's atoms hardly moved. The valence-band top is the perfect cell's highest level, moved by DD-RSH-CAM's step from its k-point to the true top, and the gap of 6.5 eV is DD-RSH-CAM's by our DFT code. DD-RSH-CAM's share of exact exchange falls from 100% at short range to 22% at long range, which is the inverse of the crystal's electronic permittivity, and is half way between at 0.3 Å.", "At each structure's end our DFT code searched for a lower electronic state, with the net spin free. The atoms were held in that search, so it can miss a state that is lower only once they have moved. At a charge of +3 the state that counts is that search's, with opposed moments and no net spin, and lies 0.69 eV below the state with no net spin from which the search began, which is part of its gain on relaxing.", "Last, this hybrid relaxed the defect straight from each supplied structure. At +3, +2, +1 and 0 that gave the state that counts, whose gain on relaxing is from there.", "With r²SCAN, VASP also relaxed the states that are stable or nearly so in a larger supercell, of 280 atoms whose images lie 13.0 Å apart, and corrected them likewise. That changed their energies by −0.54 eV at +3, −0.47 eV at +2, −0.54 eV at +1, −0.52 eV at 0 and −0.70 eV at −1. DD-RSH-CAM wasn't run in that cell, and its energies at those charges are given the same changes. Any other charge takes the change of the nearest one that was repeated.", "As the Fermi level rises through the gap, the defect's charge goes from +3 to +2, then +1, then −1. (+3/+2) lies 0.42 eV above the valence-band top and 6.12 eV below the conduction-band bottom. (+2/+1) lies 2.11 eV above the valence-band top and 4.43 eV below the conduction-band bottom. (+1/−1) lies 5.72 eV above the valence-band top and 0.83 eV below the conduction-band bottom. It takes more than one electron at once, but there the charge 0 lies 0.10 eV higher, so near that a negative U isn't shown.", "Counting from the valence-band top, the study from r²SCAN's energies, in HSE06's gap of 5.8 eV, has (+2/+1) at 1.79 eV; (+1/−1) at 5.21 eV. That puts (+2/+1) 4.00 eV and (+1/−1) 0.58 eV below HSE06's conduction-band bottom.", "At a charge of −1, it has 1 B at 1.63 Å and 2 N at 1.67 to 1.70 Å, and one B atom has moved 0.8 Å away from it. At a charge of +1, it has 4 B at 1.87 to 1.95 Å, and one N atom has moved 2.4 Å away from it, and two N have formed a bond of 1.30 Å. At a charge of +2, with one unpaired electron and 55% of the atoms' spin on one N, it has 4 B at 1.88 to 1.93 Å, and one N atom has moved 2.4 Å away from it, and two N have formed a bond of 1.27 Å. At a charge of +3, it has 4 B at 1.88 to 1.92 Å, and one N atom has moved 2.6 Å away from it, and two N have formed a bond of 1.24 Å.", "The defect's own relaxation in DD-RSH-CAM gained 0.73 eV at +3, 0.01 eV at +2, 0.01 eV at +1, 0.01 eV at 0 and 0.02 eV at −1.", "The following capture's numbers are only for information, and aren't settled, since one of its two states isn't counted as stable. At a charge of −1 the defect can capture a hole from the valence-band top, which frees 5.62 eV. The atoms then rearrange, by 12.2 amu^½ Å in mass-weighted distance, and give 2.94 eV to phonons, so the emission peaks at 2.68 eV. Of that relaxation, 0.17 eV is the correction for the cell's size, mostly for the ions' polarisation beyond it. The motion and its forces are only those within the cell. An atom moves by 1.5 Å or more, even to the nearest copy of the final structure. Any error in DD-RSH-CAM's gap passes into these energies. So this capture's relaxation may include a step from one well to another, which one pair of parabolas doesn't describe, and no phonon energy, Huang–Rhys factor, barrier or width is given. This capture is at the level (0/−1), 5.62 eV above the valence-band top and 0.92 eV below the conduction-band bottom. That isn't among the levels above, since the state at a charge of 0 misses being stable by 0.10 eV where it comes nearest. In that state, with one unpaired electron, it has 4 B at 1.84 to 2.14 Å, and one N atom has moved 2.4 Å away from it, and two N have formed a bond of 1.30 Å.", "The study stops at a charge of +3, though the defect may have more electrons to lose. So a level may be missing where the Fermi level is low.", "The search can miss holes that are trapped on separate anions, and the hybrid was given a further start for them only where its notes say so, on one choice of atoms. So a state with several holes may lie lower than any here, by some tenths of an eV or more, which would move or add levels on the valence band's side.", "At a charge of +3, +2 and +1 it has in effect taken one N's site in the first supercell, so the atom without a site is the host's."]}, "run_times": ["HSE06 single point, with a search for lower states, in our DFT code (128 atoms): 215 s on 8 vCPUs (AMD EPYC).", "HSE06 relaxation, with a search for lower states, in our DFT code, 6 runs (128 to 129 atoms): 81 to 1,161 s each on 8 vCPUs (AMD EPYC, Intel Xeon).", "HSE06 band edges of the host in our DFT code (2 atoms): 5 s on 16 vCPUs (AMD EPYC).", "DD-RSH-CAM single point, with a search for lower states, in our DFT code (128 atoms): 271 s on 8 vCPUs (AMD EPYC).", "DD-RSH-CAM relaxation, with a search for lower states, in our DFT code, 6 runs (128 to 129 atoms): 178 to 2,936 s each on 8 vCPUs (AMD EPYC, Intel Xeon).", "DD-RSH-CAM band edges of the host in our DFT code (2 atoms): 8 s on 16 vCPUs (AMD EPYC).", "HSE06 relaxation, with a search for lower states, in our DFT code, 5 runs (129 atoms): 14 to 25 s each on one H100.", "HSE06 single point, with a search for lower states, in our DFT code (129 atoms): 14 s on one H100.", "DD-RSH-CAM relaxation, with a search for lower states, in our DFT code, 5 runs (129 atoms): 21 to 38 s each on one H100.", "DD-RSH-CAM single point, with a search for lower states, in our DFT code (129 atoms): 20 s on one H100.", "HSE06 single point of a reference in our DFT code (2 atoms): 6 s on 8 vCPUs (AMD EPYC).", "r²SCAN single point, with a search for lower states, in our DFT code, 4 runs (128 to 129 atoms): 38 to 158 s each on 8 vCPUs (AMD EPYC, AMD EPYC 9755, Intel Xeon).", "r²SCAN single point of a reference in our DFT code (2 atoms): 5 s on 8 vCPUs (AMD EPYC).", "G₀W₀ of the host in our DFT code (2 atoms): 7 s on 16 vCPUs (AMD EPYC).", "G₀W₀ of a doped supercell in our DFT code, 2 runs (129 atoms): 71 to 73 s each on 16 vCPUs (AMD EPYC 9755, Intel Xeon)."]}